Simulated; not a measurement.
{"formula": "BaSc2Si3O10", "space_group": "P2_1/m", "property": "surface energy and band edges", "of": {"face": "(1 0 0)", "termination": "2 O, with O at 0.11 Å beneath it as cut"}, "method": {"name": "r²SCAN on a slab, with HSE06 for the band edges that are marked so", "program": "dft", "known_error": "In our tests on ten faces, ionisation energies were on average 0.4 eV off in HSE06 and 0.8 in r²SCAN, and up to 1.1 and 1.7 too low (MgO), and seven faces' affinities 0.3 and 0.4 eV off on average, and up to 0.9 and 1.2; the surface energy is untested."}, "notes": ["The band edges are the crystal's own, and leave out the face's states in the gap.", "The cut breaks 10.1 Sc–O (2.15 to 2.26 Å) and 5.1 Ba–O (2.70 Å) bonds per nm², besides 5.1 Ba–O (3.45 Å) contacts, for the two new faces together.", "The slab is bare and stoichiometric. A learned potential (PET-OMat) chose its cut and starting positions, from which r²SCAN relaxed it, with its middle held. A reconstruction may have been missed.", "The remaining notes are on the crystal's structure and ground state.", "The gap in r²SCAN is typically 20 to 30% too narrow, by our tests."], "values": {"surface_energy_J_per_m2": 1.12, "ionisation_energy_eV": 6.88, "electron_affinity_eV": 1.45, "ionisation_energy_hse06_eV": 7.64, "electron_affinity_hse06_eV": 0.8, "gap_at_face_eV": 4.29, "filled_surface_states_above_valence_top_eV": 0.6, "empty_surface_states_below_conduction_bottom_eV": 0.54, "tensile_surface_stress_averaged_over_directions_N_per_m": 1.7, "outer_atoms_move_out_from_slab_middle_A": {"O": -0.02}}, "structure": {"cell": {"a": 5.281, "b": 11.948, "c": 6.602, "beta": 107.19}, "sites": [["Ba", "2e", 0.2396, 0.25, 0.4758], ["Sc", "4f", 0.1518, 0.6018, 0.1777], ["Si", "2e", 0.427, 0.25, 0.0121], ["Si", "4f", 0.3028, 0.5537, 0.7104], ["O", "2e", 0.1238, 0.25, 0.8614], ["O", "2e", 0.6539, 0.25, 0.8928], ["O", "4f", 0.102, 0.5424, 0.8577], ["O", "4f", 0.1482, 0.6116, 0.4865], ["O", "4f", 0.4566, 0.0608, 0.6989], ["O", "4f", 0.4587, 0.1424, 0.1686]], "relaxed_in": "r²SCAN", "starting_structure": "a measured one from the Crystallography Open Database", "slab": {"atoms": 128, "thickness_A": 20.2, "surface_cell": {"a": 6.6, "b": 11.95, "gamma": 90.0}}}, "ground_state": {"method": "r²SCAN", "program": "dft", "energy_above_hull_meV_per_atom": 0, "magnetic_order": "none"}, "run_times": {"this_property": ["The learned potential PET-OMat, first guess at the structure, which DFT may not use (32 atoms): 14 s on 4 vCPUs (AMD EPYC).", "The learned potential PET-OMat, screening and relaxations of candidate slabs, 3 runs (at most 128 atoms): from 3.6 min (1 face) to 18 min (15 faces) on 16 vCPUs, summing to 26 min.", "r²SCAN relaxation in a fixed cell, 6 runs (cell with vacuum): from 33 s (64 atoms, 8 k-points, 5 steps) to 2.3 min (192 atoms, 3 k-points, 8 steps) on 16 vCPUs (AMD EPYC), summing to 7.3 min.", "r²SCAN single point, 10 runs: from 12 s (32 atoms, 64 k-points) to 3.1 min (192 atoms, 8 k-points, cell with vacuum) on 16 vCPUs (AMD EPYC), summing to 8.9 min.", "r²SCAN single point, 2 runs (32 atoms): 23 s (40 k-points) and 26 s (32 k-points) on 4 vCPUs (AMD EPYC).", "r²SCAN single point with band energies, 3 runs (8 k-points, cell with vacuum): from 95 s (96 atoms, bands at 18 k-points) to 4.6 min (192 atoms, bands at 11 k-points) on 16 vCPUs, summing to 9.0 min.", "r²SCAN single point with band energies, 2 runs (32 atoms, bands at 1 k-point): 13 s (12 k-points) and 22 s (24 k-points) on 4 vCPUs (AMD EPYC).", "HSE06 single point with band energies (32 atoms, 12 k-points, bands at 3 k-points): 28 s on 16 vCPUs (AMD EPYC).", "HSE06 single point (64 atoms, 6 k-points, cell with vacuum): 69 min on 16 vCPUs (AMD EPYC).", "HSE06 single point, 2 runs (cell with vacuum): 34 min (96 atoms, 4 k-points) and 43 min (128 atoms, 2 k-points) on 32 vCPUs.", "Together these used 73 vCPU-hours.", "These runs were for 3 cuts of its faces together."]}}